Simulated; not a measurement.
{"subject": "Diffusion of F along the Σ11 (113)[1-10] symmetric tilt boundary of Cu (fcc)", "series": ["Solutes and the host's own atoms diffusing along the Σ11 (113)[1-10] symmetric tilt boundary of Cu (fcc), in which the moving element changes", "Diffusion of F along grain boundaries of Cu (fcc), in which the boundary changes", "Diffusion of F along the Σ11 (113)[1-10] symmetric tilt boundary of metals, in which the host changes"], "method": "Plane-wave PAW r²SCAN, at a cutoff of 570 eV, with no spin–orbit coupling, zero-point energy, tunnelling or entropy. The periodic cell has 176 sites and one defect, 9.8 Å from its images. Its size is fixed, as are the atoms at its second boundary, 12.0 Å away. The perfect crystal's cell has 108 sites, and meshes that are about as dense. A learned potential proposed the defect's forms and the hops between them, some of several atoms at once, within about 4.5 Å of the boundary. An optimiser of ours then relaxed on r²SCAN's forces the forms that might be lowest, and the forms and saddles of the lowest routes, aiming at 0.03 eV/Å, on 4 k-points and with a Gaussian smearing of 0.25 eV. Those runs had no spin. It passed by those of the host's hops that the potential, corrected by the case's DFT results, put about 0.3 eV or more under their route's top. Hops in which atoms pass from site to site in a ring round the cell were left out. Each relaxed hop was traced from end to end, in steps that move no atom by more than about 1 Å, so a short one may have no points but its ends and its top. No frequencies were calculated. Each energy is a single point on 30 k-points, with a search for lower electronic states, extrapolated from a smearing of 0.15 eV. There the program solves a few k-points and interpolates to the rest, and the search's trials take a coarser mesh. The other methods are such single points on r²SCAN's deciding structures, on 30 k-points, scaled to their own volume of Cu: PBEsol (510 eV, lengths × 0.9964) and RPBE (510 eV, lengths × 1.0269). Lengths, charges and moments are r²SCAN's. A route is a chain of hops that carries F on without end, at least partly along the named direction, and its migration barrier is its highest point over that defect's lowest form. A guest and its vacancy or extra atom travel together, within about half the cell's width, so routes on which they part are left out. Each activation energy counts from the lowest state in its own cell, so where the boundary binds the mover it can have a higher one than the crystal and still carry more. An activation energy adds the cost of forming that defect from the lowest state of F in the same cell, with the host's atoms taken from or given to the perfect crystal.", "known_errors": "In random cases without a gap, a second search, twice as hard and on another potential, changed the easiest direction's value by 0.03 eV on average (2% of the mean value), and by over 0.1 eV in 4 of 32, and the other direction's by 0.02 eV on average (1% of the mean value), and by over 0.1 eV in 3 of 32. In tests, mostly of metals' grain boundaries, a new search in a cell of about twice the area changed the easiest direction's value by 0.15 eV on average (8% of the mean value), and by over 0.1 eV in 7 of 12, and the other direction's by 0.13 eV on average (6% of the mean value), and by over 0.1 eV in 3 of 11. One ordered boundary or interface at 0 K isn't a real one, which is more disordered and has many routes.", "lab_check": "This sort missed its lab check, of activation energies in metals. Differences between guests in one metal were off by 0.41 eV, or 148% of their measured size. Differences between metals' self-diffusion were off by 0.50 eV, or 54% of their measured size. Most guests' measurements are of the triple product, which includes segregation, and were compared with the route's top over the guest in the perfect crystal. The median of three of our higher-energy boundaries stood for a polycrystal. Each was taken in its easiest direction, though a real polycrystal needs the harder ones too.", "clean_boundary": {"method": "r²SCAN", "crystal": "fcc", "sigma": 11, "disorientation_deg": 50.48, "energy_J_m2": 0.348, "excess_volume_A": 0.14, "work_of_separation_J_m2": 3.36, "roomiest_hole_radius_A": 1.92, "roomiest_hole_radius_in_the_bulk_A": 1.79, "repeat_in_coincidence_cells": 1, "found_by": "A search of 2,376 trials on interatomic potentials, ranked by the learned PET-MAD, varied the grains' slide, the boundary's number of atoms and its repeat, at the crystal's composition. r²SCAN relaxed the lowest candidates, and this is the lowest of those that ended soundly, or the simplest that ties with it."}, "in_the_perfect_crystal": [{"defect": "F on a site", "searched": {"PET-MAD": {"starts": 5, "forms": 1}, "r²SCAN": {"forms": 1}}, "forms": [{"form": "A", "F": {"neighbours_A": {"Cu": [2.23, 2.36, 2.4, 2.41, 2.45, 2.55, 2.61, 2.7, 2.73, 2.75, 2.78, 2.89]}, "next_atom_beyond_those_A": 3.32, "Voronoi_volume_A3": 11.7, "from_the_nearest_Cu_site_A": 0.36, "Bader_charge_e": -0.75}, "over_the_lowest_form_eV": {"r²SCAN": 0.0}}], "lowest_form_over_the_lowest_state_of_F_here_eV": {"r²SCAN": 0.0, "PBEsol": 0.0, "RPBE": 0.0}}, {"defect": "F in place of Cu, with one Cu vacancy", "searched": {"PET-MAD": {"starts": 20, "forms": 7, "paths": 67}, "r²SCAN": {"forms": 2, "paths": 1, "further_tops_looked_at": 2}}, "forms": [{"form": "A", "F": {"neighbours_A": {"Cu": [2.17, 2.17, 2.18, 2.18]}, "next_atom_beyond_those_A": 2.86, "Voronoi_volume_A3": 13.8, "from_the_nearest_Cu_site_A": 1.26, "Bader_charge_e": -0.76}, "emptiest_Cu_site_before_it_was_emptied": {"neighbours_A": {"Cu": [2.53, 2.53, 2.53, 2.53, 2.53, 2.53, 2.53, 2.53, 2.53, 2.53, 2.53, 2.53]}, "next_atom_beyond_those_A": 3.58, "Voronoi_volume_A3": 11.4}, "nearest_atom_to_that_site_now_A": 1.27, "F_to_that_A": 1.27, "over_the_lowest_form_eV": {"r²SCAN": 0.0}}, {"form": "B", "F": {"neighbours_A": {"Cu": [2.22, 2.24, 2.35, 2.46, 2.48, 2.57, 2.65, 2.69, 2.7]}, "next_atom_beyond_those_A": 2.8, "Voronoi_volume_A3": 11.7, "from_the_nearest_Cu_site_A": 0.42, "Bader_charge_e": -0.76}, "emptiest_Cu_site_before_it_was_emptied": {"neighbours_A": {"Cu": [2.53, 2.53, 2.53, 2.53, 2.53, 2.53, 2.53, 2.53, 2.53, 2.53, 2.53, 2.53]}, "next_atom_beyond_those_A": 3.58, "Voronoi_volume_A3": 11.4}, "nearest_atom_to_that_site_now_A": 2.46, "F_to_that_A": 4.62, "over_the_lowest_form_eV": {"r²SCAN": 0.69}}], "lowest_form_over_the_lowest_state_of_F_here_eV": {"r²SCAN": 0.45, "PBEsol": 0.59, "RPBE": 0.4}, "main_hops": [{"hop": 1, "between_forms": ["A", "B"], "atoms_that_move_A": [["Cu", 2.44], ["F", 1.36]], "F_at_the_top": {"neighbours_A": {"Cu": [2.08, 2.16, 2.25, 2.45, 2.47, 2.63]}, "next_atom_beyond_those_A": 2.83, "Voronoi_volume_A3": 12.4, "Bader_charge_e": -0.76}, "top_over_its_two_ends_eV": {"r²SCAN": [1.04, 0.35]}, "top_over_the_lowest_form_eV": {"r²SCAN": 1.04}}], "lowest_route_in_any_direction": {"hops_in_a_repeat": 6, "repeat_A": 2.53, "highest_hop": 1, "migration_barrier_eV": {"r²SCAN": 1.04, "PBEsol": 1.06, "RPBE": 0.91}}}, {"defect": "F as an interstitial", "searched": {"PET-MAD": {"starts": 23, "forms": 2, "paths": 8}, "r²SCAN": {"forms": 2, "paths": 1}}, "forms": [{"form": "A", "F": {"neighbours_A": {"Cu": [2.05, 2.06, 2.06, 2.06, 2.06, 2.06]}, "next_atom_beyond_those_A": 3.12, "Voronoi_volume_A3": 8.6, "Bader_charge_e": -0.8}, "over_the_lowest_form_eV": {"r²SCAN": 0.0}}, {"form": "B", "F": {"neighbours_A": {"Cu": [1.92, 1.92, 1.93, 1.93]}, "next_atom_beyond_those_A": 2.99, "Voronoi_volume_A3": 9.8, "Bader_charge_e": -0.76}, "over_the_lowest_form_eV": {"r²SCAN": 0.01}}], "lowest_form_over_the_lowest_state_of_F_here_eV": {"r²SCAN": 0.9, "PBEsol": 1.0, "RPBE": 0.87}, "main_hops": [{"hop": 1, "between_forms": ["B", "A"], "atoms_that_move_A": [["F", 1.56]], "F_at_the_top": {"neighbours_A": {"Cu": [1.91, 1.92, 1.92]}, "next_atom_beyond_those_A": 2.33, "Voronoi_volume_A3": 9.3, "Bader_charge_e": -0.78}, "top_over_its_two_ends_eV": {"r²SCAN": [0.2, 0.21]}, "top_over_the_lowest_form_eV": {"r²SCAN": 0.21}}], "lowest_route_in_any_direction": {"hops_in_a_repeat": 2, "repeat_A": 2.53, "highest_hop": 1, "migration_barrier_eV": {"r²SCAN": 0.21, "PBEsol": 0.21, "RPBE": 0.16}}}], "at_the_boundary": [{"defect": "F on a site", "searched": {"PET-MAD": {"starts": 21, "forms": 5}, "r²SCAN": {"forms": 2}}, "forms": [{"form": "A", "F": {"height_A": 0.91, "neighbours_A": {"Cu": [2.09, 2.14, 2.32, 2.34]}, "next_atom_beyond_those_A": 2.61, "Voronoi_volume_A3": 12.1, "from_the_nearest_Cu_site_A": 0.57, "Bader_charge_e": -0.76}, "over_the_lowest_form_eV": {"r²SCAN": 0.0}}], "lowest_form_over_the_lowest_state_of_F_here_eV": {"r²SCAN": 0.0, "PBEsol": 0.0, "RPBE": 0.0}}, {"defect": "F in place of Cu, with one Cu vacancy", "searched": {"PET-MAD": {"starts": 142, "forms": 101, "paths": 313}, "r²SCAN": {"forms": 7, "paths": 5, "further_tops_looked_at": 5}}, "forms": [{"form": "A", "F": {"height_A": 0.8, "neighbours_A": {"Cu": [2.21, 2.25, 2.26, 2.28, 2.51, 2.73, 2.74]}, "next_atom_beyond_those_A": 3.05, "Voronoi_volume_A3": 13.7, "from_the_nearest_Cu_site_A": 1.29, "Bader_charge_e": -0.76}, "emptiest_Cu_site_before_it_was_emptied": {"height_A": 1.19, "neighbours_A": {"Cu": [2.39, 2.49, 2.51, 2.51, 2.51, 2.51, 2.53, 2.53, 2.57, 2.59, 2.59]}, "next_atom_beyond_those_A": 3.48, "Voronoi_volume_A3": 11.8}, "nearest_atom_to_that_site_now_A": 1.37, "F_to_that_A": 1.37, "over_the_lowest_form_eV": {"r²SCAN": 0.0}}, {"form": "B", "F": {"height_A": 1.42, "neighbours_A": {"Cu": [2.11, 2.14, 2.18, 2.39]}, "next_atom_beyond_those_A": 2.71, "Voronoi_volume_A3": 14.0, "from_the_nearest_Cu_site_A": 1.09, "Bader_charge_e": -0.77}, "emptiest_Cu_site_before_it_was_emptied": {"height_A": 2.2, "neighbours_A": {"Cu": [2.49, 2.51, 2.51, 2.53, 2.53, 2.54, 2.54, 2.54, 2.54, 2.55, 2.57, 2.57]}, "next_atom_beyond_those_A": 3.55, "Voronoi_volume_A3": 11.5}, "nearest_atom_to_that_site_now_A": 1.47, "F_to_that_A": 1.47, "over_the_lowest_form_eV": {"r²SCAN": 0.07}}, {"form": "C", "F": {"height_A": 0.72, "neighbours_A": {"Cu": [2.06, 2.09, 2.09]}, "next_atom_beyond_those_A": 2.85, "Voronoi_volume_A3": 14.4, "from_the_nearest_Cu_site_A": 1.25, "Bader_charge_e": -0.76}, "emptiest_Cu_site_before_it_was_emptied": {"height_A": 0.0, "neighbours_A": {"Cu": [2.53, 2.53, 2.57, 2.57, 2.57, 2.57, 2.57, 2.57, 2.59, 2.59, 2.59, 2.59]}, "next_atom_beyond_those_A": 3.6, "Voronoi_volume_A3": 12.1}, "nearest_atom_to_that_site_now_A": 1.33, "F_to_that_A": 1.33, "over_the_lowest_form_eV": {"r²SCAN": 0.07}}, {"form": "D", "F": {"height_A": 0.0, "neighbours_A": {"Cu": [2.17, 2.2, 2.3, 2.31]}, "next_atom_beyond_those_A": 2.74, "Voronoi_volume_A3": 14.6, "from_the_nearest_Cu_site_A": 1.33, "Bader_charge_e": -0.75}, "emptiest_Cu_site_before_it_was_emptied": {"height_A": 1.19, "neighbours_A": {"Cu": [2.39, 2.49, 2.51, 2.51, 2.51, 2.51, 2.53, 2.53, 2.57, 2.59, 2.59]}, "next_atom_beyond_those_A": 3.48, "Voronoi_volume_A3": 11.8}, "nearest_atom_to_that_site_now_A": 1.34, "F_to_that_A": 1.34, "over_the_lowest_form_eV": {"r²SCAN": 0.13}}, {"form": "E", "F": {"height_A": 0.38, "neighbours_A": {"Cu": [1.98, 2.0, 2.1]}, "next_atom_beyond_those_A": 2.63, "Voronoi_volume_A3": 13.3, "from_the_nearest_Cu_site_A": 1.29, "Bader_charge_e": -0.76}, "emptiest_Cu_site_before_it_was_emptied": {"height_A": 1.19, "neighbours_A": {"Cu": [2.39, 2.49, 2.51, 2.51, 2.51, 2.51, 2.53, 2.53, 2.57, 2.59, 2.59]}, "next_atom_beyond_those_A": 3.48, "Voronoi_volume_A3": 11.8}, "nearest_atom_to_that_site_now_A": 2.19, "F_to_that_A": 2.19, "over_the_lowest_form_eV": {"r²SCAN": 0.26}}, {"form": "F", "F": {"height_A": 1.0, "neighbours_A": {"Cu": [2.11, 2.16, 2.22, 2.24]}, "next_atom_beyond_those_A": 2.82, "Voronoi_volume_A3": 14.4, "from_the_nearest_Cu_site_A": 1.23, "Bader_charge_e": -0.76}, "emptiest_Cu_site_before_it_was_emptied": {"height_A": 2.2, "neighbours_A": {"Cu": [2.49, 2.51, 2.51, 2.53, 2.53, 2.54, 2.54, 2.54, 2.54, 2.55, 2.57, 2.57]}, "next_atom_beyond_those_A": 3.55, "Voronoi_volume_A3": 11.5}, "nearest_atom_to_that_site_now_A": 1.35, "F_to_that_A": 1.35, "over_the_lowest_form_eV": {"r²SCAN": 0.33}}], "lowest_form_over_the_lowest_state_of_F_here_eV": {"r²SCAN": 0.57, "PBEsol": 0.66, "RPBE": 0.47}, "main_hops": [{"hop": 1, "between_forms": ["E", "D"], "atoms_that_move_A": [["Cu", 2.8]], "Cu_at_the_top": {"height_A": 0.97, "neighbours_A": {"F": [2.07], "Cu": [2.39, 2.4, 2.4, 2.56, 2.66, 2.69]}, "next_atom_beyond_those_A": 2.85, "Voronoi_volume_A3": 13.4, "Bader_charge_e": 0.24}, "top_over_its_two_ends_eV": {"r²SCAN": [0.38, 0.51]}, "top_over_the_lowest_form_eV": {"r²SCAN": 0.64}}, {"hop": 2, "between_forms": ["F", "one that isn't listed"], "atoms_that_move_A": [["Cu", 2.43], ["F", 1.31]], "F_at_the_top": {"height_A": 0.41, "neighbours_A": {"Cu": [2.02, 2.07, 2.28, 2.45]}, "next_atom_beyond_those_A": 2.59, "Voronoi_volume_A3": 12.3, "Bader_charge_e": -0.76}, "top_over_the_lowest_form_eV": {"r²SCAN": 0.94}}, {"hop": 3, "between_forms": ["A", "one that isn't listed"], "atoms_that_move_A": [["Cu", 2.62], ["F", 1.24]], "F_at_the_top": {"height_A": 0.84, "neighbours_A": {"Cu": [2.05, 2.09, 2.16, 2.36, 2.37]}, "next_atom_beyond_those_A": 2.7, "Voronoi_volume_A3": 11.4, "Bader_charge_e": -0.77}, "top_over_the_lowest_form_eV": {"r²SCAN": 0.97}}, {"hop": 4, "between_forms": ["F", "B"], "atoms_that_move_A": [["Cu", 2.66], ["F", 1.16]], "F_at_the_top": {"height_A": 1.21, "neighbours_A": {"Cu": [1.97, 2.1, 2.13]}, "next_atom_beyond_those_A": 2.6, "Voronoi_volume_A3": 13.6, "Bader_charge_e": -0.77}, "top_over_its_two_ends_eV": {"r²SCAN": [0.68, 0.94]}, "top_over_the_lowest_form_eV": {"r²SCAN": 1.01}}], "lowest_route_along_[1-10]": {"hops_in_a_repeat": 5, "repeat_A": {"[1-10]": 2.53, "[33-2]": 0.0}, "highest_hop": 1, "migration_barrier_eV": {"r²SCAN": 0.64, "PBEsol": 0.65, "RPBE": 0.57}}, "lowest_route_along_[33-2]": {"hops_in_a_repeat": 4, "repeat_A": {"[1-10]": 1.26, "[33-2]": 4.19}, "highest_hop": 4, "migration_barrier_eV": {"r²SCAN": 1.01, "PBEsol": 1.12, "RPBE": 0.88}}}, {"defect": "F as an interstitial", "searched": {"PET-MAD": {"starts": 63, "forms": 14, "paths": 69}, "r²SCAN": {"forms": 3, "paths": 3, "further_tops_looked_at": 12}}, "forms": [{"form": "A", "F": {"height_A": 0.0, "neighbours_A": {"Cu": [2.12, 2.12, 2.14, 2.14, 2.14, 2.14]}, "next_atom_beyond_those_A": 2.53, "Voronoi_volume_A3": 8.9, "Bader_charge_e": -0.79}, "over_the_lowest_form_eV": {"r²SCAN": 0.0}}, {"form": "B", "F": {"height_A": 1.02, "neighbours_A": {"Cu": [1.91, 1.92, 2.03, 2.03]}, "next_atom_beyond_those_A": 2.65, "Voronoi_volume_A3": 10.3, "Bader_charge_e": -0.77}, "over_the_lowest_form_eV": {"r²SCAN": 0.36}}, {"form": "C", "F": {"height_A": 0.02, "neighbours_A": {"Cu": [1.97, 1.98, 2.04, 2.05, 2.47, 2.5]}, "next_atom_beyond_those_A": 3.05, "Voronoi_volume_A3": 10.2, "Bader_charge_e": -0.79}, "over_the_lowest_form_eV": {"r²SCAN": 0.44}}], "lowest_form_over_the_lowest_state_of_F_here_eV": {"r²SCAN": 0.46, "PBEsol": 0.46, "RPBE": 0.47}, "main_hops": [{"hop": 1, "between_forms": ["A", "B"], "atoms_that_move_A": [["F", 1.72]], "F_at_the_top": {"height_A": 0.83, "neighbours_A": {"Cu": [1.91, 1.91, 2.02]}, "next_atom_beyond_those_A": 2.29, "Voronoi_volume_A3": 10.2, "Bader_charge_e": -0.77}, "top_over_its_two_ends_eV": {"r²SCAN": [0.39, 0.03]}, "top_over_the_lowest_form_eV": {"r²SCAN": 0.39}}, {"hop": 2, "between_forms": ["A", "C"], "atoms_that_move_A": [["F", 2.52]], "F_at_the_top": {"height_A": 0.0, "neighbours_A": {"Cu": [1.97, 2.01, 2.01, 2.24]}, "next_atom_beyond_those_A": 2.51, "Voronoi_volume_A3": 10.1, "Bader_charge_e": -0.78}, "top_over_its_two_ends_eV": {"r²SCAN": [0.47, 0.03]}, "top_over_the_lowest_form_eV": {"r²SCAN": 0.47}}, {"hop": 3, "between_forms": ["A", "C"], "atoms_that_move_A": [["F", 1.97]], "F_at_the_top": {"height_A": 0.77, "neighbours_A": {"Cu": [1.91, 1.91, 1.92]}, "next_atom_beyond_those_A": 2.27, "Voronoi_volume_A3": 10.0, "Bader_charge_e": -0.77}, "top_over_its_two_ends_eV": {"r²SCAN": [0.64, 0.2]}, "top_over_the_lowest_form_eV": {"r²SCAN": 0.64}}], "lowest_route_along_[1-10]": {"hops_in_a_repeat": 2, "repeat_A": {"[1-10]": 2.53, "[33-2]": 0.0}, "highest_hop": 1, "migration_barrier_eV": {"r²SCAN": 0.39, "PBEsol": 0.44, "RPBE": 0.33}}, "lowest_route_along_[33-2]": {"hops_in_a_repeat": 2, "repeat_A": {"[1-10]": 1.26, "[33-2]": 4.19}, "highest_hop": 3, "migration_barrier_eV": {"r²SCAN": 0.64, "PBEsol": 0.68, "RPBE": 0.54}}}], "result": {"in the perfect crystal": {"carried_in_r²SCAN_by": "F as an interstitial", "activation_energy_eV": {"r²SCAN": 1.11, "PBEsol": 1.21, "RPBE": 1.04}}, "along [1-10]": {"carried_in_r²SCAN_by": "F as an interstitial", "activation_energy_eV": {"r²SCAN": 0.84, "PBEsol": 0.9, "RPBE": 0.79}}, "along [33-2]": {"carried_in_r²SCAN_by": "F as an interstitial", "activation_energy_eV": {"r²SCAN": 1.1, "PBEsol": 1.15, "RPBE": 1.01}}, "segregation_energy_eV_negative_if_bound": {"r²SCAN": -0.47, "PBEsol": -0.42, "RPBE": -0.39}, "easiest_top_over_the_lowest_state_in_the_perfect_crystal_eV": {"r²SCAN": 0.37, "PBEsol": 0.48, "RPBE": 0.4}, "easiest_direction_less_the_perfect_crystal_eV": {"r²SCAN": -0.26, "PBEsol": -0.31, "RPBE": -0.24}, "agreement": "The methods agree on the sign. In r²SCAN, PBEsol and RPBE the activation energy is lower along the boundary. They span 0.07 eV, or 23% of the largest.", "with_the_segregation_energy_counted": {"about": "That difference plus the segregation energy is the change in the activation energy of the flux of F, while it's dilute and in equilibrium with the perfect crystal. A strongly bound one soon fills its sites, and then gains less.", "easiest_direction_less_the_perfect_crystal_eV": {"r²SCAN": -0.74, "PBEsol": -0.73, "RPBE": -0.64}, "agreement": "The methods agree on the sign. In r²SCAN, PBEsol and RPBE that flux has a lower activation energy along the boundary. They span 0.10 eV, or 14% of the largest."}, "log10_rates": {"about": "The common logarithm of (kT/h) exp(−E/kT), per second, with that activation energy as E. The prefactor is assumed, and entropies and correlation are left out, so it may be off by a few powers of ten.", "at_100_C": {"easiest direction": {"r²SCAN": 1.5, "PBEsol": 0.7, "RPBE": 2.2, "spread": 1.5}, "perfect crystal": {"r²SCAN": -2.1, "PBEsol": -3.5, "RPBE": -1.2, "spread": 2.3}}, "at_400_C": {"easiest direction": {"r²SCAN": 6.9, "PBEsol": 6.4, "RPBE": 7.2, "spread": 0.8}, "perfect crystal": {"r²SCAN": 4.8, "PBEsol": 4.1, "RPBE": 5.4, "spread": 1.3}}}}, "structures": {"of": "F as an interstitial, at the boundary, relaxed in r²SCAN", "cell_A": [[5.0567, -8.3857, 0.0], [5.0567, 8.3857, 0.0], [0.0, 0.0, 24.0057]], "boundary_at_z_A": 12.0, "symbols": "Cu Cu Cu Cu Cu Cu Cu Cu Cu Cu Cu Cu Cu Cu Cu Cu Cu Cu Cu Cu Cu Cu Cu Cu Cu Cu Cu Cu Cu Cu Cu Cu Cu Cu Cu Cu Cu Cu Cu Cu Cu Cu Cu Cu Cu Cu Cu Cu Cu Cu Cu Cu Cu Cu Cu Cu Cu Cu Cu Cu Cu Cu Cu Cu Cu Cu Cu Cu Cu Cu Cu Cu Cu Cu Cu Cu Cu Cu Cu Cu Cu Cu Cu Cu Cu Cu Cu Cu Cu Cu Cu Cu Cu Cu Cu Cu Cu Cu Cu Cu Cu Cu Cu Cu Cu Cu Cu Cu Cu Cu Cu Cu Cu Cu Cu Cu Cu Cu Cu Cu Cu Cu Cu Cu Cu Cu Cu Cu Cu Cu Cu Cu Cu Cu Cu Cu Cu Cu Cu Cu Cu Cu Cu Cu Cu Cu Cu Cu Cu Cu Cu Cu Cu Cu Cu Cu Cu Cu Cu Cu Cu Cu Cu Cu Cu Cu Cu Cu Cu Cu Cu Cu Cu Cu Cu Cu F", "lowest_form_A": [[3.16, 2.12, 0.0], [1.9, 0.2, 1.2], [1.9, 0.2, 22.81], [5.69, 2.12, 0.0], [4.42, 0.2, 1.2], [4.42, 0.2, 22.81], [6.95, 6.31, 0.0], [5.69, 4.39, 1.2], [5.69, 4.39, 22.81], [6.95, -2.08, 0.0], [5.69, -4.0, 1.2], [5.69, -4.0, 22.81], [8.22, 2.12, 0.0], [6.95, 0.2, 1.2], [6.95, 0.2, 22.81], [9.48, 6.31, 0.0], [8.22, 4.39, 1.2], [8.22, 4.39, 22.81], [9.48, -2.08, 0.0], [8.22, -4.0, 1.2], [8.22, -4.0, 22.81], [10.75, 2.12, 0.0], [9.48, 0.2, 1.2], [9.48, 0.2, 22.81], [1.9, 2.47, 2.19], [0.64, 0.57, 3.32], [3.17, 2.86, 4.36], [1.9, 0.96, 5.46], [1.9, 3.24, 6.5], [0.64, 1.35, 7.62], [3.16, 3.63, 8.62], [1.92, 1.74, 9.78], [1.88, 4.01, 10.8], [0.65, 2.08, 12.0], [1.88, 4.01, 13.2], [1.92, 1.74, 14.22], [3.16, 3.63, 15.38], [0.65, 1.35, 16.39], [1.9, 3.24, 17.5], [1.9, 0.96, 18.55], [3.17, 2.86, 19.65], [0.64, 0.57, 20.69], [1.9, 2.47, 21.81], [4.43, 2.47, 2.2], [3.16, 0.57, 3.32], [5.69, 2.86, 4.36], [4.43, 0.96, 5.45], [4.44, 3.24, 6.51], [3.17, 1.34, 7.6], [5.71, 3.63, 8.66], [4.45, 1.7, 9.76], [4.31, 3.9, 10.71], [3.17, 2.06, 12.0], [4.31, 3.9, 13.29], [4.46, 1.7, 14.24], [5.71, 3.63, 15.35], [3.17, 1.34, 16.4], [4.44, 3.24, 17.5], [4.43, 0.96, 18.55], [5.69, 2.86, 19.65], [3.16, 0.57, 20.69], [4.43, 2.47, 21.81], [5.69, 6.67, 2.2], [4.43, 4.77, 3.32], [6.96, 7.05, 4.36], [5.7, 5.16, 5.46], [5.7, 7.44, 6.52], [4.43, 5.54, 7.61], [6.98, 7.83, 8.66], [5.71, 5.95, 9.71], [5.71, 8.23, 10.79], [4.34, 6.5, 12.0], [5.71, 8.23, 13.22], [5.71, 5.95, 14.3], [6.98, 7.83, 15.34], [4.43, 5.54, 16.4], [5.7, 7.44, 17.49], [5.7, 5.15, 18.55], [6.96, 7.05, 19.64], [4.43, 4.77, 20.69], [5.69, 6.67, 21.81], [5.69, -1.72, 2.2], [4.43, -3.62, 3.32], [6.96, -1.34, 4.36], [5.7, -3.23, 5.45], [5.7, -0.94, 6.5], [4.44, -2.84, 7.6], [6.96, -0.57, 8.65], [5.71, -2.47, 9.77], [5.71, -0.22, 10.8], [4.47, -2.12, 12.0], [5.71, -0.22, 13.21], [5.71, -2.47, 14.23], [6.96, -0.57, 15.36], [4.44, -2.84, 16.4], [5.7, -0.95, 17.5], [5.7, -3.23, 18.55], [6.96, -1.34, 19.65], [4.43, -3.62, 20.69], [5.69, -1.72, 21.81], [6.96, 2.47, 2.2], [5.69, 0.57, 3.32], [8.22, 2.86, 4.36], [6.96, 0.96, 5.45], [6.96, 3.24, 6.51], [5.7, 1.35, 7.59], [8.25, 3.63, 8.62], [6.96, 1.7, 9.76], [7.1, 3.9, 10.72], [5.71, 1.99, 12.0], [7.1, 3.9, 13.29], [6.96, 1.7, 14.25], [8.26, 3.63, 15.38], [5.7, 1.35, 16.41], [6.96, 3.25, 17.5], [6.96, 0.96, 18.55], [8.22, 2.86, 19.65], [5.69, 0.57, 20.69], [6.95, 2.47, 21.81], [8.22, 6.67, 2.2], [6.96, 4.77, 3.32], [9.48, 7.05, 4.36], [8.23, 5.15, 5.46], [8.23, 7.44, 6.51], [6.98, 5.54, 7.6], [9.5, 7.82, 8.65], [8.24, 5.92, 9.79], [8.27, 8.22, 10.79], [7.09, 6.49, 12.0], [8.27, 8.22, 13.22], [8.24, 5.92, 14.22], [9.5, 7.82, 15.36], [6.98, 5.54, 16.4], [8.23, 7.44, 17.5], [8.23, 5.15, 18.55], [9.49, 7.05, 19.65], [6.96, 4.77, 20.69], [8.22, 6.67, 21.81], [8.22, -1.72, 2.2], [6.96, -3.62, 3.32], [9.49, -1.34, 4.36], [8.22, -3.23, 5.46], [8.23, -0.95, 6.51], [6.96, -2.84, 7.6], [9.49, -0.55, 8.66], [8.23, -2.46, 9.79], [8.2, -0.16, 10.79], [6.95, -2.12, 12.0], [8.21, -0.16, 13.22], [8.23, -2.46, 14.22], [9.49, -0.55, 15.34], [6.96, -2.84, 16.4], [8.23, -0.95, 17.49], [8.22, -3.23, 18.55], [9.49, -1.34, 19.64], [6.96, -3.62, 20.69], [8.22, -1.72, 21.81], [9.48, 2.47, 2.19], [8.22, 0.57, 3.32], [10.75, 2.86, 4.36], [9.49, 0.96, 5.46], [9.49, 3.25, 6.5], [8.23, 1.34, 7.6], [10.76, 3.63, 8.65], [9.49, 1.74, 9.78], [9.53, 4.0, 10.8], [8.25, 2.06, 12.0], [9.53, 4.0, 13.2], [9.5, 1.74, 14.22], [10.76, 3.63, 15.36], [8.23, 1.34, 16.4], [9.49, 3.24, 17.5], [9.49, 0.96, 18.55], [10.75, 2.86, 19.65], [8.22, 0.57, 20.69], [9.48, 2.47, 21.81], [5.7, 4.88, 12.0]], "top_of_the_easiest_route_A": [[3.16, 2.12, 0.0], [1.9, 0.2, 1.2], [1.9, 0.2, 22.81], [5.69, 2.12, 0.0], [4.42, 0.2, 1.2], [4.42, 0.2, 22.81], [6.95, 6.31, 0.0], [5.69, 4.39, 1.2], [5.69, 4.39, 22.81], [6.95, -2.08, 0.0], [5.69, -4.0, 1.2], [5.69, -4.0, 22.81], [8.22, 2.12, 0.0], [6.95, 0.2, 1.2], [6.95, 0.2, 22.81], [9.48, 6.31, 0.0], [8.22, 4.39, 1.2], [8.22, 4.39, 22.81], [9.48, -2.08, 0.0], [8.22, -4.0, 1.2], [8.22, -4.0, 22.81], [10.75, 2.12, 0.0], [9.48, 0.2, 1.2], [9.48, 0.2, 22.81], [1.9, 2.47, 2.2], [0.64, 0.57, 3.32], [3.17, 2.85, 4.36], [1.91, 0.95, 5.45], [1.9, 3.24, 6.5], [0.66, 1.34, 7.62], [3.16, 3.61, 8.61], [1.96, 1.74, 9.8], [1.88, 3.99, 10.81], [0.63, 2.12, 12.02], [1.92, 4.02, 13.21], [1.93, 1.78, 14.28], [3.17, 3.66, 15.37], [0.63, 1.36, 16.4], [1.9, 3.26, 17.5], [1.9, 0.97, 18.56], [3.16, 2.87, 19.65], [0.63, 0.58, 20.69], [1.9, 2.48, 21.81], [4.43, 2.47, 2.2], [3.16, 0.57, 3.32], [5.7, 2.85, 4.36], [4.44, 0.95, 5.44], [4.44, 3.24, 6.5], [3.18, 1.33, 7.57], [5.71, 3.59, 8.64], [4.46, 1.51, 9.68], [4.31, 3.5, 10.73], [3.11, 1.96, 12.08], [4.43, 3.96, 13.23], [4.43, 1.73, 14.26], [5.7, 3.66, 15.36], [3.17, 1.36, 16.42], [4.43, 3.26, 17.5], [4.43, 0.97, 18.56], [5.69, 2.87, 19.65], [3.16, 0.58, 20.69], [4.42, 2.48, 21.81], [5.69, 6.66, 2.2], [4.43, 4.76, 3.32], [6.96, 7.04, 4.36], [5.7, 5.15, 5.45], [5.71, 7.43, 6.53], [4.44, 5.53, 7.61], [7.02, 7.86, 8.65], [5.87, 5.98, 9.61], [5.74, 8.23, 10.82], [4.37, 6.73, 12.37], [5.81, 8.33, 13.26], [5.73, 5.93, 14.26], [6.98, 7.84, 15.38], [4.43, 5.57, 16.41], [5.69, 7.46, 17.49], [5.69, 5.16, 18.56], [6.95, 7.06, 19.65], [4.42, 4.77, 20.69], [5.69, 6.67, 21.81], [5.7, -1.72, 2.19], [4.43, -3.62, 3.31], [6.97, -1.34, 4.36], [5.7, -3.24, 5.45], [5.72, -0.96, 6.5], [4.45, -2.88, 7.6], [6.97, -0.56, 8.67], [5.71, -2.49, 9.8], [5.72, -0.25, 10.83], [4.46, -2.14, 12.02], [5.66, -0.2, 13.24], [5.7, -2.46, 14.24], [6.94, -0.54, 15.38], [4.43, -2.83, 16.42], [5.69, -0.93, 17.52], [5.69, -3.23, 18.56], [6.96, -1.33, 19.65], [4.42, -3.62, 20.7], [5.69, -1.72, 21.81], [6.96, 2.47, 2.19], [5.7, 0.57, 3.31], [8.23, 2.85, 4.35], [6.98, 0.95, 5.45], [6.98, 3.23, 6.5], [5.72, 1.32, 7.57], [8.23, 3.61, 8.66], [6.95, 1.72, 9.79], [7.01, 3.96, 10.79], [5.74, 2.01, 12.04], [6.98, 4.02, 13.21], [6.93, 1.79, 14.27], [8.23, 3.65, 15.37], [5.69, 1.37, 16.42], [6.96, 3.26, 17.5], [6.96, 0.97, 18.55], [8.22, 2.86, 19.65], [5.69, 0.58, 20.69], [6.95, 2.48, 21.81], [8.22, 6.66, 2.19], [6.96, 4.76, 3.32], [9.5, 7.04, 4.35], [8.24, 5.14, 5.44], [8.25, 7.42, 6.49], [7.01, 5.52, 7.56], [9.52, 7.74, 8.63], [8.28, 5.89, 9.8], [8.25, 8.13, 10.82], [7.02, 6.31, 12.05], [8.26, 8.17, 13.25], [8.24, 5.92, 14.25], [9.49, 7.83, 15.38], [6.97, 5.56, 16.42], [8.22, 7.45, 17.52], [8.22, 5.16, 18.56], [9.48, 7.06, 19.66], [6.95, 4.77, 20.69], [8.22, 6.67, 21.81], [8.22, -1.72, 2.2], [6.96, -3.62, 3.32], [9.49, -1.34, 4.37], [8.23, -3.24, 5.46], [8.24, -0.95, 6.52], [6.96, -2.85, 7.6], [9.51, -0.56, 8.69], [8.17, -2.46, 9.74], [8.22, -0.16, 10.82], [6.96, -2.09, 12.04], [8.11, -0.03, 13.27], [8.2, -2.46, 14.28], [9.49, -0.55, 15.32], [6.95, -2.83, 16.42], [8.23, -0.93, 17.49], [8.22, -3.22, 18.56], [9.48, -1.32, 19.65], [6.95, -3.61, 20.69], [8.22, -1.72, 21.81], [9.49, 2.47, 2.19], [8.23, 0.57, 3.32], [10.75, 2.85, 4.36], [9.5, 0.95, 5.47], [9.49, 3.23, 6.51], [8.24, 1.34, 7.62], [10.76, 3.61, 8.66], [9.51, 1.72, 9.8], [9.5, 3.99, 10.81], [8.24, 2.12, 12.02], [9.5, 4.02, 13.22], [9.49, 1.78, 14.24], [10.76, 3.66, 15.36], [8.23, 1.36, 16.4], [9.49, 3.26, 17.5], [9.48, 0.97, 18.55], [10.75, 2.86, 19.65], [8.22, 0.58, 20.69], [9.48, 2.48, 21.81], [4.79, 5.29, 11.17]]}, "run_times": ["search for forms and paths on the learned potential PET-MAD, 19 runs (107 to 177 atoms): 3 to 386 s each on 8 vCPUs (AMD EPYC, Intel Xeon).", "search for forms and paths on the learned potential PET-MAD, 2 runs (175 to 177 atoms): 1,599 to 2,233 s each on 16 vCPUs (AMD EPYC).", "force constants on the learned potential PET-MAD, from which DFT's optimiser starts, 13 runs (175 to 177 atoms): 66 to 161 s each on 8 vCPUs (AMD EPYC, Intel Xeon).", "r²SCAN relaxations of forms, paths and saddles in the DFT code, 15 runs (175 to 177 atoms): 19 to 94 s each on one H100.", "r²SCAN single point, with a search for lower electronic states, in the DFT code, 25 runs (107 to 177 atoms): 37 to 106 s each on one H100.", "PBEsol stresses of the perfect crystal, for its lattice, in the DFT code (1 atoms): 4 s on 16 vCPUs (AMD EPYC).", "PBEsol single point, with a search for lower electronic states, in the DFT code, 15 runs (107 to 177 atoms): 23 to 47 s each on one H100.", "RPBE stresses of the perfect crystal, for its lattice, in the DFT code (1 atoms): 5 s on 16 vCPUs (AMD EPYC).", "RPBE single point, with a search for lower electronic states, in the DFT code, 15 runs (107 to 177 atoms): 25 to 44 s each on one H100.", "r²SCAN relaxations of forms, paths and saddles in the DFT code, 7 runs (107 to 109 atoms): 217 to 659 s each on 8 vCPUs (AMD EPYC 9755, Intel Xeon).", "r²SCAN single point, with a search for lower electronic states, in the DFT code (108 atoms): 474 s on 16 vCPUs (AMD EPYC).", "PBEsol single point, with a search for lower electronic states, in the DFT code (108 atoms): 281 s on 16 vCPUs (AMD EPYC).", "RPBE single point, with a search for lower electronic states, in the DFT code (108 atoms): 298 s on 16 vCPUs (AMD EPYC)."]}